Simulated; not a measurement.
{"formula": "Cs2AgF4", "space_group": "Cmce", "property": "each d shell's own U and V, and the gap and moments with them", "method": {"name": "linear response for U and V, starting from the crystal as relaxed in r²SCAN", "program": "dft", "settings": {"element": "Ag"}, "run_in": "PBEsol+U+V", "as_run": ["The DFT code calculated U and V by linear response in PBEsol, in the ground state's magnetic order and with no atom moved, and repeated that until they were self-consistent."], "by_quantity": ["band gap, spin moment of Ag: PBEsol with its own U and V"], "in_general": "U, the repulsion within a d shell, and V, that with the ligands' p shells, come from their occupations' response to shifted levels, self-consistently in PBEsol, on the ground state's structure and magnetic order. A U belongs to its functional and orbitals, here the 2+ ions'. Gaps missed measured ones by 0.7 eV on average. A 3d oxide's valence top can be falsely O p, as in LiCoO₂. The DFT code calculates the states, their responses and each U and V. Our own scripts take means, gaps and orbitals' shares from its outputs, and the middle of any V that it gives only as a range.", "caveats": ["U and V are calculated, but the orbitals on which they act were chosen here partly for giving gaps nearer to some measured ones, perhaps including this crystal's.", "An early structure has it in I4/mmm. This is the accepted orthorhombic one, with long and short Ag–F bonds in each layer."]}, "notes": ["The DFT code calculated U and V by linear response in PBEsol, in the ground state's magnetic order and with no atom moved, and repeated that until they were self-consistent."], "structure": {"cell": {"a": 14.309, "b": 6.45, "c": 6.45}, "sites": [["Cs", "8d", 0.3571, 0, 0], ["Ag", "4a", 0, 0, 0], ["F", "8d", 0.1491, 0, 0], ["F", "8f", 0, 0.2307, 0.2307]], "relaxed_in": "r²SCAN", "starting_structure": "a calculated one from the Materials Project"}, "values": {"mean_U_by_linear_response_in_eV": 6.36, "mean_V_to_the_ligands_by_linear_response_in_eV": 1.17, "band_gap_by_PBEsol+U+V_in_eV": 2.38, "largest_moment_of_an_atom_by_PBEsol+U+V_in_μB": 0.54, "d_share_of_the_valence-band_top_by_PBEsol+U+V_in_%": 25}, "notes_on_the_results": {"notes": ["U: Ag 6.36 eV. V: Ag–F 1.68 eV at 2.10 Å and 0.11 eV at 2.46 Å, with 1.70 eV at lengths between.", "Raising the d levels of one Ag atom drives electrons out of its shell at 0.0802 per eV with the potential held, and at 0.0526 once the other electrons have responded. U is roughly the difference of those two rates' reciprocals.", "Occupations of the natural d orbitals, out of 1: Ag, 9.38 electrons, majority 1.00 × 5 and minority 0.99 × 4, 0.44.", "Band gap: U and V give 2.38 eV, the same U alone gives 1.68 eV, and plain PBEsol gives 0.18 eV.", "Moments within atomic spheres, with U and V, with the same U alone and with neither, in turn: Ag 0.54, 0.56 and 0.52 μB.", "Within 0.3 eV of the k-mesh's band edges, the valence band is 73% F p and 25% Ag d, and the conduction band 56% Ag d and 41% F p. Here d is counted on the 2+ ions' orbitals.", "The valence band's top has the majority spin, by 0.77 eV, and the conduction band's bottom has the minority spin, by 1.97 eV."]}, "run_times": {"this_calculation": ["PBEsol+U+V self-consistent Hubbard parameters by DFPT with ground states and bands (14 atoms, 6 k-points, 6-point q-mesh, spin-polarised): 3.2 min on 16 vCPUs (AMD EPYC)."]}}